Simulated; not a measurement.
{"title": "On fluorinated rutile SnO₂(110), with 9.3 F per nm², one Sn atom takes 2 PMe₃", "sort": "ligand addition", "process": "A model of a step in thermal atomic layer etching. Materials and reagents are varied systematically, so this pair needn't be a known or workable etch.", "surface": "fluorinated rutile SnO₂(110), with 9.3 F per nm². The reacting atom is one of the top Sn atoms, chosen for its bonds to F. It starts with 5 O and 1 F as neighbours, of which 1 F is terminal.", "notation": "Each energy is that of its equation's right side less the left, so it's negative where energy is released. What isn't in square brackets is a gas. PMe₃ is trimethylphosphine.", "series": [{"series": "On fluorides and fluorinated surfaces, a metal atom takes 2 PMe₃", "what_changes": "the surface", "here": "fluorinated rutile SnO₂(110), with 9.3 F per nm²"}, {"series": "On fluorinated rutile SnO₂(110), with 9.3 F per nm², one Sn atom takes 2 of a neutral base", "what_changes": "the ligand", "here": "PMe₃"}, {"series": "On fluorinated rutile SnO₂(110), with 9.3 F per nm², one Sn atom takes one PMe₃ after another", "what_changes": "their number", "here": 2}], "method": {"slab": "The slab was cut from the bulk crystal, with 4 trilayers, of which the lowest 2 are held. Some of the top layer's O were each exchanged for two F, at places that were sought with the learned potential PET-MAD and ranked in r²SCAN+rVV10. Its back has the same ending, which is held too. For this record DFT relaxed all but the 78 held atoms of the slab's 156 (Sn₄₈O₈₄F₂₄), in a periodic cell of 11.71 by 11.71 Å at 70° (1.29 nm²) that is 35 Å high.", "dft": "Plane-wave PAW DFT in our DFT code, with a cutoff of 570 eV (around which the plane waves fade out), the Γ point alone, Gaussian smearing of 0.02 eV and a dipole correction. Each gas is one molecule in a box, at the same cutoff. Structures were converged on r²SCAN+rVV10's own forces, to 0.03 eV/Å unless a doubt says otherwise, by our optimiser, in which a learned potential only chooses the next point. Each energy is then a single point with a search for lower electronic states, magnetic ones included. The values in HSE06-D3(BJ), rev-vdW-DF2, RPBE and ωB97M-V are such single points on r²SCAN+rVV10's structures, and not those methods' own minima or saddles. RPBE has no dispersion term, so can put a state that dispersion binds, as it does a large adsorbed molecule, far too high.", "search": "Each changed surface was searched with the potential PET-MAD-S 1.6, learned from r²SCAN without spin, with D3(BJ) added, in 336 to 768 relaxations from random starts, short hot dynamics, ligands placed anew and hops of anions. Only forms in which every ligand is whole and bonded to the reacting atom, and no other metal atom has moved by over 1.6 Å, were counted. Those counts include a deeper search, from new starts and with more moves of anions, for the surface without its Sn atom and 4 F. The vacancy was also searched without the limit on moves, which gained 0.1 eV at most. More starts were then made from these states' forms and their relatives' (with other ligands, or more or fewer, on this slab or a like one), and most were first relaxed and ranked with a second learned potential. Such a start led DFT to the given form of [the surface with 1 PMe₃ on its Sn atom]. This record's counts and times leave out that ranking, and the starts that weren't kept. Molecules' shapes and spins were searched with the learned potential OrbMol-v2. DFT relaxed the lowest one or few of each, and its own lowest is given. A lower form may exist."}, "known_errors": ["This sort of step hasn't been checked against measurements on surfaces.", "A search with twice the effort and another seed led DFT to a form of one of the changed surfaces over 0.1 eV lower in 11 of 46 repeated cases (by up to 1.33 eV). Those repeats were made without any deeper search. On halides, slabs with 1.5 to 2.1 times the atoms changed 12 cases' energies by 0.076 eV on average (2.1% of their mean size), and by at most 0.22. VASP, on the same structures and where it found the same total moments, changed 26 cases' energies by 0.035 eV on average (1.3% of their mean size), and by at most 0.18. A finer k-mesh changed 24 cases' energies by 0.007 eV on average (0.2% of their mean size), and by at most 0.08.", "With two or more ligands on the atom, one search alone can miss a far lower form. ", "Molecules and crystals passed our check of the changes between like cases, against measured or tabulated enthalpies, which include the vibrations that these energies lack. r²SCAN+rVV10's mean errors, with their shares of the enthalpies' mean size, were 0.17 eV (5%) for 19 sublimations of halides, 0.10 eV (9%) for 13 gaseous dimers and adducts, 0.31 eV (33%) for 9 gas reactions that each exchange two to four F for Cl (half of it from InF₃ alone) and 0.33 eV (35%) for 4 reactions that form gaseous acetylacetonates. In the first two groups its values mostly lie above the enthalpies. On r²SCAN+rVV10's structures the four shares were 4, 8, 50 and 52% in HSE06-D3(BJ); 11, 10, 39 and 46% in rev-vdW-DF2; 43, 42, 41 and 53% in RPBE; 4, 5, 35 and 24% in ωB97M-V.", "Energies are electronic ones, extrapolated to no smearing, with no zero-point, thermal or entropy terms and no spin–orbit coupling. They hold for this slab and coverage, and the slab's size wasn't varied for this case.", "These are differences between minima. No barrier was calculated, nor any decomposition of the ligands, and each gas is the one written molecule, though some would condense or form larger ones."], "doubts": ["Binding on this face changes with the number of layers. On the bare slab, split water is bound about 0.1 eV (6%) more weakly than with five or six."], "values": [{"quantity": "energy for the atom to leave as its plain halide", "definition": "[the starting surface] → [the surface without its Sn atom and 4 F] + SnF₄", "eV": {"r²SCAN+rVV10": 5.96, "HSE06-D3(BJ)": 5.73, "rev-vdW-DF2": 4.69, "RPBE": 2.67, "ωB97M-V": 5.98}, "agreement": "The 4 methods with dispersion agree on the sign, and span 1.29 eV, or 22% of r²SCAN+rVV10's value. RPBE, without dispersion, has the same sign as r²SCAN+rVV10."}, {"quantity": "energy of the whole removal from this site", "definition": "[the starting surface] + 2 PMe₃ → [the surface without its Sn atom and 4 F] + SnF₄(PMe₃)₂", "eV": {"r²SCAN+rVV10": 3.2, "HSE06-D3(BJ)": 3.14, "rev-vdW-DF2": 2.28, "RPBE": 1.01, "ωB97M-V": 3.52}, "agreement": "The 4 methods with dispersion agree on the sign, and span 1.24 eV, or 39% of r²SCAN+rVV10's value. RPBE, without dispersion, has the same sign as r²SCAN+rVV10."}], "notes": ["In 144 relaxations, from the site as it was prepared, the potential found no minimum for the Sn atom with 2 PMe₃ on it, or for a state on the way to it. Most often a ligand was no longer bonded to the reacting atom. So the values that need it aren't given.", "In the search for the surface with 1 PMe₃ on its Sn atom, the learned potential met a form 1.69 eV below the given one, in which a ligand broke up or bonded to another atom than a metal's, and which DFT didn't calculate. That form was passed over, so the state may be metastable.", "With 1 PMe₃, 1 of the surface's own F has gone to a new site, and that state's energy includes this, on which the methods can differ much."], "states": {"about": "All of these are r²SCAN+rVV10's, unless a key names another method. An atom's number is its place in the cell, and a bonded neighbour is any atom within about 1.3 times the sum of the covalent radii. A slab's gap and edges are those of the whole thin slab at its k-points, surface states and underside included, so they aren't the material's own. Where a molecule has no bound empty level, its LUMO is a state of its box. The dipole is the whole cell's, and is positive where its positive end is on top. Numbers differ from state to state. Positions are those of the reacting atom, its ligands and their bonded neighbours, or of the atoms around a vacancy, with the vacuum along +z.", "each": [{"state": "the starting surface", "formula": "Sn₄₈O₈₄F₂₄", "bonded_neighbours_Å": {"Sn139": "F151 1.90, O109 2.09, O123 2.09, O131 2.09, O127 2.09, O121 2.09"}, "bonds_that_tie_it_to_the_surface_Å": {"Sn139": [2.09, 2.09, 2.09, 2.09, 2.09]}, "bader_charges_e": {"Sn139": 2.65}, "gap_eV": {"r²SCAN+rVV10": 2.17, "HSE06-D3(BJ)": 3.29}, "band_edges_from_the_vacuum_eV": {"r²SCAN+rVV10": {"highest_filled": -9.93, "lowest_empty": -7.76}, "HSE06-D3(BJ)": {"highest_filled": -10.93, "lowest_empty": -7.64}}, "dipole_e_Å": -0.01, "positions_Å": "O109 7.16 0.92 16.07; O121 9.24 0.74 18.04; O123 6.62 -1.09 18.04; O127 5.08 1.10 18.04; O131 7.70 2.94 18.04; Sn139 7.16 0.92 18.15; F151 7.16 0.92 20.05"}, {"state": "the surface with 1 PMe₃ on its Sn atom", "formula": "Sn₄₈PC₃H₉O₈₄F₂₄", "other_starts_relaxed_by_dft_lie_higher_by_eV": [0.77, 0.77, 1.25], "bonded_neighbours_Å": {"Sn139": "O131 2.06, O123 2.10, O121 2.11, O127 2.11, O109 2.13, P157 2.67"}, "bonds_that_tie_it_to_the_surface_Å": {"Sn139": [2.06, 2.1, 2.11, 2.11, 2.13]}, "ligands'_bonds_to_metal_atoms_Å": ["PMe₃: P157–Sn139 2.67"], "rise_from_its_starting_place_Å": 0.07, "bader_charges_e": {"Sn139": 2.33, "P157": 1.81, "sum over the ligands": 0.55}, "gap_eV": {"r²SCAN+rVV10": 2.03, "HSE06-D3(BJ)": 2.74}, "dipole_e_Å": 1.24}, {"state": "PMe₃", "formula": "PC₃H₉", "bader_charges_e": {"P1": 1.6}}, {"state": "the surface without its Sn atom and 4 F", "formula": "Sn₄₇O₈₄F₂₀", "other_starts_relaxed_by_dft_lie_higher_by_eV": [0.21, 0.46], "bonded_neighbours_Å": {"O109": "Sn85 1.97, Sn90 1.98", "O121": "Sn135 1.94, Sn143 1.95", "O131": "Sn136 1.94, Sn143 1.95", "O123": "Sn139 1.95, Sn133 1.95", "O127": "Sn139 1.95, Sn134 1.95", "Sn139": "O123 1.95, O127 1.95, O110 2.01, O126 2.16, O129 2.16", "Sn143": "O131 1.95, O121 1.95, O111 2.01, O122 2.11, O132 2.11", "Sn133": "O123 1.95, O128 2.04, O117 2.05, O115 2.06, F144 2.09, F149 2.15"}, "gap_eV": {"r²SCAN+rVV10": 1.68, "HSE06-D3(BJ)": 2.74}, "dipole_e_Å": 1.01, "positions_Å": "O109 7.17 0.92 16.01; O121 9.44 0.78 18.42; O123 6.51 -1.29 18.44; O127 4.86 1.07 18.44; O131 7.81 3.11 18.42; Sn133 7.75 -2.73 18.02; Sn139 4.66 -0.83 18.03; Sn143 9.67 2.67 18.02"}, {"state": "SnF₄(PMe₃)₂", "formula": "SnP₂C₆H₁₈F₄", "other_starts_relaxed_by_dft_lie_higher_by_eV": [0.11], "bonded_neighbours_Å": {"Sn1": "F2 1.97, F3 1.97, F4 1.99, F5 1.99, P19 2.56, P6 2.56"}, "bader_charges_e": {"Sn1": 2.42, "F2": -0.77, "F3": -0.77, "F4": -0.78, "F5": -0.78, "P6": 1.8, "P19": 1.8}, "homo_lumo_gap_eV": {"r²SCAN+rVV10": 5.95, "HSE06-D3(BJ)": 6.55}, "positions_Å": "Sn1 9.65 9.11 10.97; F2 9.68 11.04 10.56; F3 7.82 8.97 10.26; F4 11.53 9.23 11.63; F5 9.62 7.19 11.47; P6 8.77 9.49 13.35; C7 7.20 8.62 13.57; C8 9.92 8.79 14.55; C9 8.49 11.21 13.81; H10 7.36 7.57 13.32; H11 6.47 9.02 12.86; H12 6.83 8.71 14.59; H13 9.55 8.89 15.57; H14 10.08 7.74 14.30; H15 10.88 9.31 14.45; H16 9.42 11.76 13.71; H17 8.11 11.30 14.83; H18 7.77 11.65 13.12; P19 10.72 8.54 8.71; C20 11.80 9.89 8.18; C21 9.55 8.23 7.37; C22 11.76 7.07 8.88; H23 11.20 10.80 8.08; H24 12.30 9.66 7.24; H25 12.53 10.06 8.97; H26 10.07 7.99 6.44; H27 8.93 9.11 7.23; H28 8.91 7.40 7.66; H29 11.13 6.24 9.20; H30 12.27 6.83 7.95; H31 12.49 7.27 9.67"}, {"state": "SnF₄", "formula": "SnF₄", "bonded_neighbours_Å": {"Sn1": "F5 1.88, F4 1.88, F2 1.88, F3 1.88"}, "bader_charges_e": {"Sn1": 2.72, "F5": -0.68}}]}, "run_times": ["r²SCAN+rVV10 relaxation in our DFT code, with the learned potential PET-MAD choosing the steps, 10 runs (151 to 169 atoms): 72 to 365 s each on 16 vCPUs (AMD EPYC, AMD EPYC 9755, Intel Xeon).", "r²SCAN+rVV10 single point in our DFT code, with a search for lower electronic states, 10 runs (151 to 169 atoms): 98 to 571 s each on 16 vCPUs (AMD EPYC, AMD EPYC 9755, Intel Xeon).", "search for low forms with the learned potential PET-MAD and D3(BJ), 6 runs (151 to 169 atoms): 891 to 5,797 s each on 16 vCPUs (AMD EPYC, Intel Xeon).", "search for low forms with the learned potential PET-MAD and D3(BJ) (156 atoms): 2,001 s on 32 vCPUs (Intel Xeon).", "rev-vdW-DF2 single point in our DFT code, with a search for lower electronic states, 4 runs (151 to 169 atoms): 67 to 234 s each on 16 vCPUs (AMD EPYC, AMD EPYC 9755, Intel Xeon).", "RPBE single point in our DFT code, with a search for lower electronic states, 4 runs (151 to 169 atoms): 55 to 148 s each on 16 vCPUs (AMD EPYC, AMD EPYC 9755, Intel Xeon).", "HSE06-D3(BJ) single point in our DFT code, with a search for lower electronic states (156 atoms): 15 s on one H200.", "ωB97M-V single point in our DFT code, with a search for lower electronic states (156 atoms): 35 s on one H200.", "HSE06-D3(BJ) single point in our DFT code, with a search for lower electronic states (169 atoms): 21 s on one H100.", "ωB97M-V single point in our DFT code, with a search for lower electronic states (169 atoms): 53 s on one H100.", "search for a molecule's low forms with the learned potential OrbMol-v2, 3 runs (5 to 31 atoms): 13 to 259 s each on 8 vCPUs (AMD EPYC).", "r²SCAN+rVV10 relaxation of a molecule in our DFT code, with the learned potential OrbMol-v2 choosing the steps, 4 runs (5 to 31 atoms): 15 to 75 s each on 16 vCPUs (AMD EPYC, Intel Xeon).", "r²SCAN+rVV10 single point of a molecule in our DFT code, with a search for lower electronic states, 2 runs (5 to 13 atoms): 35 to 38 s each on 8 vCPUs (AMD EPYC).", "rev-vdW-DF2 single point of a molecule in our DFT code, with a search for lower electronic states, 2 runs (5 to 13 atoms): 20 to 22 s each on 8 vCPUs (AMD EPYC).", "RPBE single point of a molecule in our DFT code, with a search for lower electronic states, 2 runs (5 to 13 atoms): 10 to 13 s each on 8 vCPUs (AMD EPYC).", "HSE06-D3(BJ) single point of a molecule in our DFT code, with a search for lower electronic states (13 atoms): 32 s on 8 vCPUs (AMD EPYC).", "ωB97M-V single point of a molecule in our DFT code, with a search for lower electronic states (13 atoms): 83 s on 8 vCPUs (AMD EPYC).", "HSE06-D3(BJ) single point in our DFT code, with a search for lower electronic states, 2 runs (151 atoms): 732 to 964 s each on 16 vCPUs (AMD EPYC, Intel Xeon).", "ωB97M-V single point in our DFT code, with a search for lower electronic states, 2 runs (151 atoms): 1,204 to 1,850 s each on 16 vCPUs (AMD EPYC, Intel Xeon).", "r²SCAN+rVV10 single point of a molecule in our DFT code, with a search for lower electronic states, 2 runs (31 atoms): 49 to 120 s each on 16 vCPUs (AMD EPYC, Intel Xeon).", "rev-vdW-DF2 single point of a molecule in our DFT code, with a search for lower electronic states (31 atoms): 95 s on 16 vCPUs (Intel Xeon).", "RPBE single point of a molecule in our DFT code, with a search for lower electronic states (31 atoms): 40 s on 16 vCPUs (Intel Xeon).", "HSE06-D3(BJ) single point of a molecule in our DFT code, with a search for lower electronic states (31 atoms): 13 s on one H100.", "ωB97M-V single point of a molecule in our DFT code, with a search for lower electronic states (31 atoms): 30 s on one H100.", "HSE06-D3(BJ) single point of a molecule in our DFT code, with a search for lower electronic states (5 atoms): 10 s on one H200.", "ωB97M-V single point of a molecule in our DFT code, with a search for lower electronic states (5 atoms): 13 s on one H200."]}